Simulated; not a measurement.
{"series": "Guests in place of Al at the coincidence interface of CoAl(110) with Si-terminated 3C-SiC(111)", "what_changes": "the guest", "about": "These values are gathered from the members' own records, and the series may have further members that aren't given here. A pair of members is compared in the methods that have both. The methods disagree on it if two put it in opposite orders, each by more than any stated margin, and it's otherwise too close to tell if one is within that margin. Signs are counted likewise. A percentage is null where the mean size is within the margin. Agreement between methods doesn't show that they're right.", "quantities": [{"quantity": "segregation energy, in eV: the guest's lowest form at the interface less its lowest in the bulk, so negative where it's bound", "methods_and_checks": [{"for": ["S in place of Al", "Cl in place of Al"], "about": "r²SCAN relaxations, from a learned potential's search, with the other methods as single points on those structures, scaled to their own lattices. They're at 0 K, with one guest in a small periodic cell. A guest is kept to its named sort of site, in the bulk too, though it may prefer another. In our tests on 6 cases at interfaces, twice the area moved the lowest segregation energy by 0.04 eV on average (8% of the mean size, and at most 0.11 eV), and the change in the work of separation by 0.07 eV on average (8% of the mean size, and at most 0.18 eV). Harder searches on other potentials found a form over 0.05 eV lower, in the bulk or at the interface, in none of 20 random cases, and on the faces in 4 of 20. None of those tests had a compound wire or SiO2. Too few measurements could be compared to pass or fail our segregation energies at interfaces. Against the only one, a loosely measured enthalpy at Al's interface with Al₂O₃, r²SCAN bound the guest too weakly, by 57% of the measured size."}, {"for": ["Co in place of Al"], "about": "r²SCAN relaxations, from a learned potential's search, with the other methods as single points on those structures, scaled to their own lattices. They're at 0 K, with one guest in a small periodic cell. A guest is kept to its named sort of site, in the bulk too, though it may prefer another. In our tests on 6 cases at interfaces, twice the area moved the lowest segregation energy by 0.04 eV on average (8% of the mean size, and at most 0.11 eV), and the change in the work of separation by 0.07 eV on average (8% of the mean size, and at most 0.18 eV). Harder searches on other potentials found a form over 0.05 eV lower, in the bulk or at the interface, in none of 20 random cases, and on the faces in 4 of 20. None of those tests had a compound wire or SiO2. Too few measurements could be compared to pass or fail our segregation energies at interfaces. Against the only one, a loosely measured enthalpy at Al's interface with Al₂O₃, r²SCAN bound the guest too weakly, by 57% of the measured size."}], "members": [{"member": "S in place of Al"}, {"member": "Cl in place of Al"}, {"member": "Co in place of Al"}]}, {"quantity": "change in the ideal work of separation, in eV for each guest, when the interface is parted into two free faces, with the guest on the face of the wire", "methods_and_checks": [{"for": ["S in place of Al", "Cl in place of Al"], "about": "r²SCAN relaxations, from a learned potential's search, with the other methods as single points on those structures, scaled to their own lattices. They're at 0 K, with one guest in a small periodic cell. A guest is kept to its named sort of site, in the bulk too, though it may prefer another. In our tests on 6 cases at interfaces, twice the area moved the lowest segregation energy by 0.04 eV on average (8% of the mean size, and at most 0.11 eV), and the change in the work of separation by 0.07 eV on average (8% of the mean size, and at most 0.18 eV). Harder searches on other potentials found a form over 0.05 eV lower, in the bulk or at the interface, in none of 20 random cases, and on the faces in 4 of 20. None of those tests had a compound wire or SiO2. This sort missed its lab check, of the sign of a guest's effect on adhesion. With the guest in the lowest form that counted on either face, r²SCAN (in some cases r²SCAN+rVV10) had the right sign in 12 of 13 cases where it lowers a measured adhesion, and in 6 of 11 where it raises one (3 of 11 before we found values on oxides' faces unsound, and stopped counting them). With the guest kept on the wire's face those were 9 of 13 and 9 of 11. Most of the measurements are loose, and a bare face can be far more reactive than a real one."}, {"for": ["Co in place of Al"], "about": "r²SCAN relaxations, from a learned potential's search, with the other methods as single points on those structures, scaled to their own lattices. They're at 0 K, with one guest in a small periodic cell. A guest is kept to its named sort of site, in the bulk too, though it may prefer another. In our tests on 6 cases at interfaces, twice the area moved the lowest segregation energy by 0.04 eV on average (8% of the mean size, and at most 0.11 eV), and the change in the work of separation by 0.07 eV on average (8% of the mean size, and at most 0.18 eV). Harder searches on other potentials found a form over 0.05 eV lower, in the bulk or at the interface, in none of 20 random cases, and on the faces in 4 of 20. None of those tests had a compound wire or SiO2. This sort missed its lab check, of the sign of a guest's effect on adhesion. With the guest in the lowest form that counted on either face, r²SCAN (in some cases r²SCAN+rVV10) had the right sign in 12 of 13 cases where it lowers a measured adhesion, and in 6 of 11 where it raises one (3 of 11 before we found values on oxides' faces unsound, and stopped counting them). With the guest kept on the wire's face those were 9 of 13 and 9 of 11. Most of the measurements are loose, and a bare face can be far more reactive than a real one."}], "members": [{"member": "S in place of Al"}, {"member": "Cl in place of Al"}, {"member": "Co in place of Al"}]}, {"quantity": "change in the ideal work of separation, in eV for each guest, when the interface is parted into two free faces, with the guest on the face of the other material", "methods_and_checks": [{"for": ["S in place of Al", "Cl in place of Al"], "about": "r²SCAN relaxations, from a learned potential's search, with the other methods as single points on those structures, scaled to their own lattices. They're at 0 K, with one guest in a small periodic cell. A guest is kept to its named sort of site, in the bulk too, though it may prefer another. In our tests on 6 cases at interfaces, twice the area moved the lowest segregation energy by 0.04 eV on average (8% of the mean size, and at most 0.11 eV), and the change in the work of separation by 0.07 eV on average (8% of the mean size, and at most 0.18 eV). Harder searches on other potentials found a form over 0.05 eV lower, in the bulk or at the interface, in none of 20 random cases, and on the faces in 4 of 20. None of those tests had a compound wire or SiO2. This sort missed its lab check, of the sign of a guest's effect on adhesion. With the guest in the lowest form that counted on either face, r²SCAN (in some cases r²SCAN+rVV10) had the right sign in 12 of 13 cases where it lowers a measured adhesion, and in 6 of 11 where it raises one (3 of 11 before we found values on oxides' faces unsound, and stopped counting them). With the guest kept on the wire's face those were 9 of 13 and 9 of 11. Most of the measurements are loose, and a bare face can be far more reactive than a real one."}, {"for": ["Co in place of Al"], "about": "r²SCAN relaxations, from a learned potential's search, with the other methods as single points on those structures, scaled to their own lattices. They're at 0 K, with one guest in a small periodic cell. A guest is kept to its named sort of site, in the bulk too, though it may prefer another. In our tests on 6 cases at interfaces, twice the area moved the lowest segregation energy by 0.04 eV on average (8% of the mean size, and at most 0.11 eV), and the change in the work of separation by 0.07 eV on average (8% of the mean size, and at most 0.18 eV). Harder searches on other potentials found a form over 0.05 eV lower, in the bulk or at the interface, in none of 20 random cases, and on the faces in 4 of 20. None of those tests had a compound wire or SiO2. This sort missed its lab check, of the sign of a guest's effect on adhesion. With the guest in the lowest form that counted on either face, r²SCAN (in some cases r²SCAN+rVV10) had the right sign in 12 of 13 cases where it lowers a measured adhesion, and in 6 of 11 where it raises one (3 of 11 before we found values on oxides' faces unsound, and stopped counting them). With the guest kept on the wire's face those were 9 of 13 and 9 of 11. Most of the measurements are loose, and a bare face can be far more reactive than a real one."}], "members": [{"member": "S in place of Al"}, {"member": "Cl in place of Al"}, {"member": "Co in place of Al"}]}]}